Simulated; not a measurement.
{"formula": "Cs2YCd3F12", "space_group": "R-3m", "property": "plasma frequency and Fermi velocity", "method": {"name": "r²SCAN", "program": "The DFT code and BoltzTraP2 26.3.1", "known_error": "In our tests on 28 metals, its plasma frequencies missed the measured ones by 13% in the median and were mostly too high, most of all in the magnets Fe and FeSn, at 1.7 and 2.6 times the measured."}, "notes": ["BoltzTraP2 interpolated the bands from 189 irreducible k-points. The sums over the Fermi surface are at 300 K, without spin–orbit coupling. The plasma frequency is Drude's, unscreened. All electrons are taken to have one mean free path λ, which isn't calculated. Correlations that make electrons heavier are left out."], "caution": "Some of these results are doubtful; see the notes after them.", "values": {"plasma_frequency_eV": 1.12, "rms_fermi_velocity_1e5_m_per_s": 1.9, "resistivity_times_mean_free_path_1e-16_ohm_m2": 77.5, "lowest_plasma_frequency_eV": 0.14, "highest_plasma_frequency_eV": 1.37, "resistivity_times_mean_free_path_along_best_axis_1e-16_ohm_m2": 52.2, "resistivity_times_mean_free_path_along_worst_axis_1e-16_ohm_m2": null}, "structure": {"cell": {"a": 7.904, "c": 20.096}, "sites": [["Cs", "6c", 0, 0, 0.3886], ["Y", "3a", 0, 0, 0], ["Cd", "9d", 0.5, 0, 0.5], ["F", "18h", 0.1333, 0.8667, 0.9416], ["F", "18h", 0.1358, 0.8642, 0.1871]], "relaxed_in": "r²SCAN", "starting_structure": "a calculated one from the Alexandria database"}, "ground_state": {"method": "r²SCAN", "program": "dft", "energy_above_hull_meV_per_atom": 76, "magnetic_order": "none"}, "notes_on_the_results": {"notes": ["The plasma frequency is 1.37 eV in the ab plane and 0.14 along c, with a root mean square of 1.12. On their own k-mesh, these sums have 0.27 states per eV and atom at the Fermi level.", "The resistivity times λ is 52.2 × 10⁻¹⁶ Ω m² in the ab plane and 2500 along c, with a harmonic mean of 77.5. A product of over 999 isn't given as a value, since it is only rough, and the k-mesh's noise can make it far too low.", "A plasma frequency under 0.2 eV may be mostly the k-mesh's noise.", "The remaining notes are on the crystal's structure and ground state.", "The ground state's Fermi level lies about 0.4 eV below a gap of about 4.9 eV, with 1 hole between them for every 18 atoms.", "By the formula's charges, its anions' p bands have holes, which r²SCAN tends to spread too far. A real crystal would probably trap those, on single anions or between two, and so have a gap."]}, "run_times": {"this_property": ["r²SCAN single point with band energies, 5 runs (18 atoms, 5×5×5 k-mesh): from 9 s (bands at 32 k-points) to 55 s (bands at 320 k-points) on 16 vCPUs (Intel Xeon), summing to 2.2 min.", "BoltzTraP2, band interpolation and Boltzmann transport, 3 runs (18 atoms): from 2 s (3 bands, 32 irreducible k-points) to 2 s (4 bands, 189 irreducible k-points) on 4 vCPUs (AMD EPYC), summing to 6 s.", "Together these used 35 vCPU-minutes."]}}